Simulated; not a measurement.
{"formula": "Y2Mo4O15", "space_group": "P2_1/c", "property": "relaxed structure and ground state", "method": {"name": "PBEsol", "program": "dft", "in_general": "The crystal is relaxed with density functional theory in a plane-wave PAW code, using PBEsol, a GGA functional, with spin. DFT starts from a learned potential's guess (PET-MAD or PET-OMat) where that lies near the starting structure, and from the starting structure too where the guess goes far. A few collinear magnetic orders are tried wherever a moment survives, and the relaxation keeps the starting symmetry unless such an order lowers it. All this is at 0 K, for perfectly ordered crystals, without zero-point energy, spin–orbit coupling, a Hubbard U or long-range dispersion forces."}, "structure": {"cell": {"a": 6.768, "b": 9.587, "c": 10.599, "beta": 105.11}, "sites": [["Y", "4e", 0.2905, 0.0231, 0.7256], ["Mo", "4e", 0.1168, 0.0961, 0.1553], ["Mo", "4e", 0.419, 0.7439, 0.9892], ["O", "2a", 0, 0, 0], ["O", "4e", 0.0501, 0.0284, 0.292], ["O", "4e", 0.1125, 0.2221, 0.6486], ["O", "4e", 0.2522, 0.6351, 0.384], ["O", "4e", 0.2824, 0.6513, 0.0824], ["O", "4e", 0.3761, 0.0552, 0.1818], ["O", "4e", 0.381, 0.1659, 0.9014], ["O", "4e", 0.4772, 0.1277, 0.6041]], "relaxed_in": "PBEsol", "starting_structure": "a measured one from the Crystallography Open Database", "before_relaxation": {"space_group": "P2_1/c", "cell": {"a": 6.819, "b": 9.591, "c": 10.53, "beta": 105.59}, "sites": [["Y", "4e", 0.2874, 0.023, 0.7232], ["Mo", "4e", 0.1211, 0.0951, 0.1561], ["Mo", "4e", 0.4183, 0.7432, 0.9887], ["O", "2a", 0, 0, 0], ["O", "4e", 0.0547, 0.028, 0.2933], ["O", "4e", 0.1112, 0.2242, 0.6464], ["O", "4e", 0.2545, 0.6345, 0.3824], ["O", "4e", 0.2776, 0.6528, 0.0796], ["O", "4e", 0.3781, 0.0569, 0.1832], ["O", "4e", 0.3824, 0.1682, 0.8995], ["O", "4e", 0.4782, 0.127, 0.6028]]}}, "values": {"volume_Å3_per_atom": 15.81, "density_g_per_cm3": 4.01, "formation_energy_eV_per_atom": -2.459, "band_gap_eV": 3.34, "least_direct_gap_eV": 3.41, "magnetic_order": "none"}, "measured": ["Measured at an unlisted temperature: a = 6.819 Å, b = 9.591 Å, c = 10.530 Å and β = 105.59° (Laufer et al., New Journal of Chemistry, 2013; COD 7054112). The relaxed volume is 0.1% larger. In the measured cell, the relaxed fractional coordinates put every atom within 0.04 Å of its measured place."], "notes_on_the_results": {"notes": ["Relaxed Y₂Mo₄O₁₅: space group P2_1/c, 42 atoms in the primitive cell, 15.81 Å³ per atom, 4.01 g/cm³", "Neighbours: Y has 7 O at 2.25 to 2.34 Å. Mo1 has 5 O (3 at 1.75, 1 at 1.87 and 1 at 2.45 Å). Mo2 has 4 O (1 at 1.75, 2 at 1.76 and 1 at 1.79 Å) [MoO₄ tetrahedron]. O1 has 2 Mo at 1.87 Å (180° apart). O2, O3, O5, O6, O7 and O8 have 1 Mo at 1.75 to 1.76 Å and 1 Y at 2.25 to 2.34 Å. O4 has 2 Mo at 1.79 and 2.45 Å and 1 Y at 2.33 Å. The shortest Y–Mo distance is 3.51 Å and Mo–Mo 3.74 Å.", "Formation energy: −2.459 eV per atom, from hcp Y (space group P6_3/mmc), bcc Mo (space group Im-3m) and O₂ molecules.", "Magnetism: no moments survive from a start with parallel spins.", "Band gap (PBEsol): 3.34 eV, indirect, from the zone-boundary point k = (0.5, 0, 0) to Γ. The least direct gap is 3.41 eV, at the zone-boundary point k = (0.5, 0, 0). Here k is in the reciprocal axes of the conventional cell."]}, "run_times": {"this_calculation": ["The learned potential PET-MAD, first guess at the structure, which DFT may not use (42 atoms): 17 s on 4 vCPUs (AMD EPYC).", "PBEsol single point, 2 runs (42 atoms): 19 s (20 k-points, spin-polarised) and 24 s (60 k-points) on 16 vCPUs.", "PBEsol relaxation (42 atoms, 20 k-points, 6 steps): 13 s on 16 vCPUs (AMD EPYC).", "PBEsol single point with band energies, 2 runs (42 atoms, 20 k-points): 21 s (bands at 10 k-points) and 24 s (bands at 47 k-points) on 16 vCPUs.", "Together these used 28 vCPU-minutes."]}}